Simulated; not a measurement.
{"formula": "SrNi2Si2N", "space_group": "I4/mmm", "property": "Bader charges", "method": {"name": "r²SCAN, with Bader's analysis of the density", "program": "our DFT code", "known_error": "In our tests on over 100 crystals, our DFT code's and VASP's mean charges of an element differed by 0.01 e in the median, and by about 0.3 e at most, in perchlorates, where our DFT code's match a calculation with all the electrons."}, "notes": ["A Bader charge is not an oxidation state: in a salt it's usually smaller, and in an alloy it also counts how the atoms share the space.", "Our own script averages the atoms' charges, and gives any maximum of the density on a bond between two like atoms of a non-metal or metalloid to those atoms.", "Electrons between the atoms, as in an electride, count as an atom's unless the density has a maximum there."], "values": {"mean_charges_e": {"Sr": 1.45, "Ni": -0.51, "Si": 0.94, "N": -2.3}, "mean_basin_volumes_Å3": {"Sr": 16.6, "Ni": 15.0, "Si": 12.1, "N": 15.9}}, "structure": {"cell": {"a": 3.83, "c": 11.819}, "sites": [["Sr", "2a", 0, 0, 0], ["Ni", "4d", 0, 0.5, 0.25], ["Si", "4e", 0, 0, 0.3538], ["N", "2b", 0, 0, 0.5]], "relaxed_in": "r²SCAN", "starting_structure": "a calculated one, made by putting other elements into a structure from the Materials Project or the Crystallography Open Database and relaxing it with the learned potential PET-OMat"}, "ground_state": {"method": "r²SCAN", "program": "our DFT code", "energy_above_hull_meV_per_atom": 25, "magnetic_order": "none"}, "run_times": {"this_property": ["Our DFT code, r²SCAN single point with Bader charges (6 atoms, 972 k-points): 17 s on 4 vCPUs (AMD EPYC)."]}}